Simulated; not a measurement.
{"formula": "Ca2ZnRhO6", "space_group": "C2/m", "property": "refractive index and optical absorption", "method": {"name": "r²SCAN by independent particles, moved to HSE06's gap, without excitons, local fields, phonons or spin–orbit coupling", "program": "dft", "known_error": "We have no test on magnets, and in our tests on 54 other crystals with direct gaps over 1.2 eV, it missed the refractive index measured below the gap by 3% on average."}, "notes": ["The onsets share the error of HSE06's gap. In our one test on a magnet of a 4d or 5d metal HSE06's gap was about 2 eV wider than the measured one, and in 44 magnetic insulators of 3d metals it missed by 0.7 eV on average.", "The remaining notes are on the crystal's structure and ground state.", "r²SCAN can choose the wrong magnetic order, or give one to a crystal that really has none."], "caution": "Some of these results are doubtful; see the notes after them.", "structure": {"cell": {"a": 9.393, "b": 5.427, "c": 5.498, "beta": 124.91}, "sites": [["Ca", "4i", 0.2493, 0, 0.7325], ["Zn", "2a", 0, 0, 0], ["Rh", "2d", 0, 0.5, 0.5], ["O", "4i", 0.2616, 0, 0.163], ["O", "8j", 0.0555, 0.2537, 0.3151]], "relaxed_in": "r²SCAN", "starting_structure": "a calculated one from the Alexandria database"}, "values": {"refractive_index_at_long_wavelengths": 3.21, "electronic_permittivity": 10.3, "refractive_index_at_589_nm": 2.46, "refractive_index_at_589_nm_by_polarisation": {"at 24° from b": 2.17, "at 45° from a": 2.56, "at 14° from c": 2.76}, "birefringence_at_long_wavelengths": 0.151, "birefringence_at_589_nm": 0.589, "abbe_number": null, "onset_of_direct_absorption_at_1_per_μm_eV": 1.33, "onset_above_band_gap_eV": 0.1, "onset_of_direct_absorption_at_10_per_μm_eV": 1.46, "direct_absorption_at_589_nm_per_μm": 51, "efficiency_of_an_ideal_solar_cell_0.5_μm_thick_by_direct_absorption_percent": 30.1}, "ground_state": {"method": "r²SCAN", "program": "dft", "energy_above_hull_meV_per_atom": 70, "magnetic_order": "antiferromagnetic"}, "notes_on_the_results": {"notes": ["Every transition is moved up by 0.76 eV, which makes the least direct gap 1.30 eV, as in HSE06. The band gap in HSE06 is 1.23 eV, and without phonons nothing is absorbed between the two.", "The transition across r²SCAN's least direct gap is weak: its Kane energy 2|p|²/m is 0.24 eV, as a mean over polarisations. No transition at that point up to 3.0 eV higher has a mean Kane energy of 1 eV.", "Some polarisation reaches 1 per μm at 1.30 eV, and at 1.42 eV all of them do, a spread of 0.12 eV. The first polarisation lies at 28° from c and the last at 22° from a, 82° apart.", "Up to 8 eV, the mean ε₂, smoothed by 0.1 eV, has peaks of 18 at 1.9 eV and 7.6 at 4.5 eV.", "Light of 589 nm lies above the direct gap, so the index there is the real part of a complex one, which we haven't tested and which can change fast with the wavelength. The mean index doesn't rise from 656 nm to 486, where it is 3.99 and 2.14, so it has no Abbe number.", "Sunlight (AM1.5G) offers 38.6 mA/cm² above the band gap of 1.23 eV, of which a film 500 nm thick on a mirror, with no reflection at its front, absorbs 35.1 by direct transitions. With only the radiative loss of a perfect absorber with that gap, a film's efficiency would be 30.1%. That is as uncertain as the absorption near the edge.", "The shift exceeds the gap that it corrects, so the strength of the absorption near the edge is uncertain. Where that absorption is strong, the index is uncertain too, even at long wavelengths. In a magnet one shift for all transitions is crude, and those within an ion's own shell, which colour many such crystals, are missing. Its magnetic order, with its orbitals, has less symmetry than the given structure, and so adds to any difference between polarisations. Domains, or warmth, would average that part out.", "HSE06 can hold up moments and open a false gap in a compound of a 4d or 5d metal that is really a metal, as many ruthenates and molybdates are.", "The remaining notes are on the crystal's structure and ground state.", "Without a U, the gap in r²SCAN of a compound with moments on an open d shell can be several times too narrow.", "The ground state leaves out spin–orbit coupling, which is strong on Rh, and can change or remove the moments, and with them the order and any gap."]}, "run_times": {"this_property": ["HSE06 single point with band energies (20 atoms, 32 k-points, bands at 3 k-points, spin-polarised): 43 s on 16 vCPUs (AMD EPYC).", "r²SCAN single point with independent-particle optics (20 atoms, 180 k-points, 169 bands, k·p interpolation between the k-points, spin-polarised): 2.8 min on 16 vCPUs (Intel Xeon).", "r²SCAN single point with independent-particle optics (20 atoms, 180 k-points, 1 k-point for the optics, 56 empty bands, spin-polarised): 1.7 min on 16 vCPUs (Intel Xeon).", "Together these used 82 vCPU-minutes."]}}